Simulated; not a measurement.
{"formula": "LiYCr2O8", "space_group": "I-4m2", "property": "elastic stiffness", "method": {"name": "r²SCAN, from the stresses under strains of about 1% with the atoms relaxed, at 0 K", "program": "dft", "known_error": "In our tests of r²SCAN on semiconductors and insulators without moments, the bulk modulus was typically 6% from the measured one (167 crystals), and the shear modulus 4%, mostly too high (57)."}, "notes": ["The constants are the independent ones, in Voigt's notation, with x along a and y in the plane of a and b.", "The first three moduli are a polycrystal's, as Hill's means of Reuss's and Voigt's bounds, and they give the sound speeds and the Debye temperature. The hydrostatic bulk modulus is a single crystal's, in the limit of zero pressure. The minimum conductivity is Cahill's estimate of what vibrations alone would carry in the same solid fully disordered, at high temperature, and isn't the crystal's.", "An elastically stable crystal can still have unstable vibrations.", "The remaining notes are on the crystal's structure and ground state.", "The gap in r²SCAN is typically 20 to 30% too narrow, by our tests."], "caution": "Some of these results are doubtful; see the notes after them.", "structure": {"cell": {"a": 7.042, "c": 6.145}, "sites": [["Li", "2a", 0, 0, 0], ["Y", "2c", 0, 0.5, 0.25], ["Cr", "2b", 0, 0, 0.5], ["Cr", "2d", 0, 0.5, 0.75], ["O", "8i", 0.1863, 0, 0.6584], ["O", "8i", 0.3172, 0, 0.0838]], "relaxed_in": "r²SCAN", "starting_structure": "a calculated one, made by putting other elements into a structure from the Materials Project or the Crystallography Open Database and relaxing it with the learned potential PET-OMat"}, "values": {"bulk_modulus_GPa": 85.7, "shear_modulus_GPa": 32.5, "young_modulus_GPa": 86.5, "poisson_ratio": 0.33, "elastically_stable": true, "elastic_constants_GPa": {"C11": 147, "C12": 33.9, "C13": 54.9, "C33": 208, "C44": 28.9, "C66": 12.4}, "density_g_per_cm3": 3.57, "hydrostatic_bulk_modulus_GPa": 83.7, "bulk_modulus_bounds_GPa": [83.7, 87.7], "shear_modulus_bounds_GPa": [27.1, 37.9], "universal_anisotropy_index": 2.0, "bulk_over_shear_modulus": 2.64, "young_moduli_along_x_y_z_GPa": [130, 130, 174], "linear_compressibilities_along_x_y_z_per_TPa": [4.85, 4.85, 2.25], "longitudinal_sound_speed_km_per_s": 6.01, "transverse_sound_speed_km_per_s": 3.02, "mean_sound_speed_km_per_s": 3.38, "debye_temperature_K": 432, "minimum_lattice_thermal_conductivity_W_per_m_K": 1.2}, "ground_state": {"method": "r²SCAN", "program": "dft", "energy_above_hull_meV_per_atom": 3, "magnetic_order": "none"}, "notes_on_the_results": {"notes": ["The crystal is so anisotropic that its polycrystal's shear modulus, and what follows from that, is only a rough guide."]}, "run_times": {"this_property": ["r²SCAN relaxation in a fixed cell for the elastic constants, 2 runs (12 atoms, 5×5×5 k-mesh): 24 s (8 steps) and 26 s (9 steps) on 16 vCPUs (Intel Xeon).", "r²SCAN relaxation in a fixed cell for the elastic constants, 3 runs (12 atoms, 5×5×5 k-mesh): from 10 s (4 steps) to 14 s (1 step) on 4 vCPUs, summing to 34 s.", "Together these used 16 vCPU-minutes."]}}